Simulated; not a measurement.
{"formula": "CdIn2SnAs4", "space_group": "I-42m", "property": "surface energy and work function", "of": {"face": "(0 0 1)", "termination": "half a plane of In, with 2 As at 1.52 Å beneath it as cut"}, "method": {"name": "r²SCAN+rVV10 on a slab", "program": "dft", "known_error": "In our r²SCAN tests, work functions were 0.2 eV too low on average and up to 0.7 (37 faces of 16 crystals), and five elements' mean surface energies within 21% of measurement; compounds' are untested."}, "notes": ["The surface stress is rough: in our test on one face of a metal, it went from 0.8 to 1.9 N/m with the mesh and the thickness.", "The cut leaves half of one plane on each side, and a face that ends in a whole plane can have very different values.", "The cut breaks 10.7 In–As (2.64 Å) bonds per nm², for the two new faces together.", "The slab is bare and stoichiometric. A learned potential (PET-OMat) chose its cut and starting positions, from which r²SCAN+rVV10 relaxed it. A reconstruction may have been missed, and no other thickness was tried.", "The values leave out spin–orbit coupling."], "caution": "Some of these results are doubtful; see the notes after them.", "structure": {"cell": {"a": 6.101, "c": 12.059}, "sites": [["Cd", "2a", 0, 0, 0], ["In", "4d", 0, 0.5, 0.25], ["Sn", "2b", 0, 0, 0.5], ["As", "8i", 0.248, 0.248, 0.3757]], "relaxed_in": "r²SCAN+rVV10", "starting_structure": "a calculated one, made by putting other elements into a structure from the Materials Project or the Crystallography Open Database and relaxing it with the learned potential PET-OMat", "slab": {"atoms": 24, "thickness_A": 18.1, "surface_cell": {"a": 6.1, "b": 6.1, "gamma": 90.0}}}, "values": {"surface_energy_J_per_m2": 0.84, "work_function_eV": null, "tensile_surface_stress_averaged_over_directions_N_per_m": 0.4, "outer_atoms_move_out_from_slab_middle_A": {"In": -1.23}}, "ground_state": {"method": "r²SCAN+rVV10", "program": "dft", "energy_above_hull_meV_per_atom": 1, "magnetic_order": "none"}, "notes_on_the_results": {"notes": ["The crystal has next to no gap, but the slab has one of 0.84 eV, and its Fermi level is taken at the middle of that. So its levels are unreliable, and aren't given as values.", "Relaxing moves In atoms by up to 1.2 Å, so the values are of a face that has rearranged, and may no longer end as it was cut.", "Another cut of this face gives 0.86 J/m², as the mean of its two sides.", "Another cut of this face gives 0.84 J/m², as the mean of its two sides.", "The remaining notes are on the crystal's structure and ground state.", "The ground state's bands, in r²SCAN+rVV10, touch or overlap only slightly, and that functional can close a real gap."]}, "run_times": {"this_property": ["The learned potential PET-OMat, first guess at the structure, which DFT may not use (8 atoms): 7 s on 4 vCPUs (AMD EPYC).", "The learned potential PET-OMat, screening and relaxations of candidate slabs, 3 runs (at most 112 atoms): from 57 s (1 face) to 4.4 min (13 faces) on 16 vCPUs (AMD EPYC), summing to 6.4 min.", "r²SCAN+rVV10 relaxation in a fixed cell, 6 runs (cell with vacuum): from 39 s (24 atoms, 36 k-points, 4 steps) to 6.2 min (48 atoms, 18 k-points, 15 steps) on 16 vCPUs (AMD EPYC), summing to 17 min.", "r²SCAN+rVV10 single point, 12 runs: from 21 s (8 atoms, 1,024 k-points) to 2.7 min (48 atoms, 45 k-points, cell with vacuum) on 16 vCPUs (AMD EPYC), summing to 15 min.", "r²SCAN+rVV10 single point with band energies, 5 runs (cell with vacuum): from 42 s (24 atoms, 81 k-points, bands at 16 k-points) to 4.0 min (48 atoms, 45 k-points, bands at 17 k-points) on 16 vCPUs (AMD EPYC), summing to 13 min.", "Together these used 14 vCPU-hours.", "These runs were for 6 cuts of its faces together."]}}